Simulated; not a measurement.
{"formula": "MgPd5P", "space_group": "P4/mmm", "property": "thermal expansion", "method": {"name": "the quasi-harmonic approximation to first order (Grüneisen's relation), by finite displacements in r²SCAN", "program": "The DFT code for the forces and stresses, with our own scripts for the phonons and their sums", "known_error": "In our test of r²SCAN on 24 metals, mostly elements, the mean coefficient near 300 K was typically 10% from the measured one, and nine in ten were within 27%, while along an axis r²SCAN and PBEsol differed by up to 7 × 10⁻⁶/K in seven metals, and by 17 in a layered one."}, "notes": ["The phonons are frozen waves at one special wavevector, in a supercell of 28 atoms, with the crystal pulled and pushed by up to 0.8%.", "The modes and the stiffness are kept as at 0 K, so above 300 K a real crystal's coefficient usually rises further than these do.", "The full quasi-harmonic approximation, which lets the crystal soften as it swells, is no surer than the first order. Here the full approximation takes each frequency as a straight line in the strain. In our test on seven cubic crystals, a fifth to a third of its rise over the first-order value came from that simplification.", "In our test, a finer set of wavevectors typically moved the Grüneisen parameter of a group of modes by under 0.1, but by up to 0.4, and its mean frequency by up to 6%.", "The listed modes are at the volume of 0 K, and their Grüneisen parameters are for pressure from all sides. A single mode's is less sure than a group's, above all at a low frequency.", "In a metal the axes are much less sure than their mean.", "Left out are defects, melting and other changes of phase, and any anharmonicity beyond the modes' shift with strain.", "A mean coefficient is over the directions, and at one temperature unless a range is named. The bulk moduli are Reuss's bound. Those at 0 and 300 K are the static lattice's at those temperatures' volumes, so they have only the softening that comes from swelling. The modes are grouped by frequency, and their Grüneisen parameters are weighted by heat capacity. Those, the thermal pressures and any compliances are at the volume of 0 K with zero-point motion, and the mean coefficient is the thermal pressure over three times the modulus there.", "Wavevectors q are in the reciprocal axes of the conventional cell."], "values": {"mean_linear_expansion_at_300_K_1e-6_per_K": 11.5, "expansion_by_axis_at_300_K_1e-6_per_K": {"a": 11.5, "b": 11.5, "c": 11.7}, "thermal_pressure_by_axis_at_300_K_MPa_per_K": {"a": 5.5, "b": 5.5, "c": 5.2}, "compliances_at_0_K_per_TPa": {"S11 + S12": 3.71, "S13": -1.71, "S33": 5.87}, "mean_linear_expansion_by_temperature_1e-6_per_K": {"100 K": 7.5, "200 K": 10.6, "300 K": 11.5, "400 K": 11.9, "500 K": 12.1, "700 K": 12.2, "1000 K": 12.3, "1300 K": 12.4}, "mean_linear_expansion_from_300_to_1000_K_1e-6_per_K": 12.1, "fully_quasi_harmonic_expansion_at_300_K_1e-6_per_K": 12.4, "mean_gruneisen_parameter_at_300_K": 2.08, "mean_frequency_by_third_of_the_modes_cm-1": {"lowest": 95, "middle": 159, "highest": 264}, "gruneisen_parameter_by_third_of_the_modes": {"lowest": 2.0, "middle": 2.1, "highest": 2.3}, "part_of_mean_expansion_by_third_of_the_modes_1e-6_per_K": {"lowest": 3.8, "middle": 3.9, "highest": 3.9}, "thermal_pressure_at_300_K_MPa_per_K": 5.4, "zero_point_swelling_percent_of_volume": 0.47, "volume_at_300_K_Å3_per_atom": 15.25, "density_at_300_K_g_per_cm3": 9.14, "static_bulk_modulus_GPa": 158, "bulk_modulus_at_0_K_GPa": 155, "bulk_modulus_at_300_K_GPa": 150, "heat_capacity_at_constant_pressure_at_300_K_J_per_K_mol_atoms": 24.1, "specific_heat_at_300_K_J_per_g_K": 0.287, "electrons_part_of_heat_capacity_J_per_K_mol_atoms": 0.2, "calculated_wavevectors": [{"at": "q = (1/4, 1/4, 1/2)", "modes_as_cm-1_and_gruneisen_parameter": [[51, 2.2], [73, 1.8], [73, 1.4], [98, 1.7], [111, 1.4], [123, 2.6], [136, 2.7], [146, 1.5], [146, 2.1], [152, 2.1], [152, 2.5], [157, 2.0], [172, 2.28], [191, 2.04], [200, 2.22], [241, 2.46], [247, 2.28], [247, 2.08], [299, 2.21], [300, 2.41], [312, 2.15]]}]}, "structure": {"cell": {"a": 3.907, "c": 6.91}, "sites": [["Mg", "1a", 0, 0, 0], ["Pd", "1c", 0.5, 0.5, 0], ["Pd", "4i", 0, 0.5, 0.2962], ["P", "1d", 0.5, 0.5, 0.5]], "relaxed_in": "r²SCAN", "starting_structure": "a calculated one from the Materials Project"}, "ground_state": {"method": "r²SCAN", "program": "dft", "energy_above_hull_meV_per_atom": 0, "magnetic_order": "none"}, "notes_on_the_results": {"notes": ["The wavevectors were chosen by the learned potentials PET-OMAD and PET-MAD, which give 10.8 and 13.3 × 10⁻⁶/K for the mean coefficient at 300 K, on structures that the potentials relaxed and DFT didn't. In our tests such a set typically missed a denser one's mean coefficient by 1%, and one time in ten by 4%, and an axis by three times as much.", "No mode at these wavevectors has a negative Grüneisen parameter.", "In DFT the crystal has no imaginary mode at the wavevectors that were calculated for these numbers, near the volume that zero-point motion gives it. The electrons are smeared by 0.25 eV, which can hide an instability that comes from states near the Fermi level. The crystal is stable throughout the zone in the learned potentials PET-OMAD, PET-MAD and PET-OMat, on structures that the potentials relaxed and DFT didn't.", "A separate calculation of its harmonic spectrum, by frozen waves, found no imaginary mode at its own wavevectors."]}, "run_times": {"this_property": ["The learned potential PET-OMAD, relaxation, and quasi-harmonic phonons in supercells (7-atom unit cell): 88 s on 4 vCPUs (AMD EPYC).", "The learned potential PET-MAD, relaxation, and quasi-harmonic phonons in supercells (7-atom unit cell): 2.5 min on 4 vCPUs (AMD EPYC).", "The learned potential PET-OMat, relaxation, and quasi-harmonic phonons in supercells (7-atom unit cell): 93 s on 4 vCPUs (AMD EPYC).", "r²SCAN single point, 12 runs (7 atoms, 810 k-points): 15 to 19 s each on 4 vCPUs (Intel Xeon), summing to 3.5 min.", "r²SCAN single point, 12 runs (28 atoms, 72 k-points): 32 to 72 s each on 16 vCPUs (Intel Xeon), summing to 11 min.", "Together these used 3.5 vCPU-hours."]}}